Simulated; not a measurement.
{"step": "ring-C6* → chain-C6*", "abbreviations": {"ring-C6": "a ring of bare carbon atoms, C6", "chain-C6": "a chain of bare carbon atoms, C6"}, "face": "Mo(110)", "about": "Part of a survey of atoms and small clusters of C, B, Si and P, some with N or O, which a precursor or co-reactant might leave in the thermal atomic layer deposition of Mo on itself. The slab was cut from the crystal at rev-vdW-DF2's lattice (a = 3.149 Å), and is 6.7 Å thick, with its lowest 50% of atoms held. In rev-vdW-DF2's tests of this slab with Cl, CO and an adatom, a finer k-mesh than the energies' moved an energy of adsorption by up to 0.03 eV (1.5%), a wider cell (where the site was the same) by 0.02 eV (0.8%), and more held layers by 0.02 eV (0.9%), where the percentages are of those energies' mean size. ", "method": "Plane-wave PAW DFT in our DFT code. rev-vdW-DF2 made the structures and vibrations, from starts that learned potentials proposed, and r²SCAN+rVV10, optB88-vdW and RPBE are single points on those structures. optB88-vdW is close kin to rev-vdW-DF2, so their agreement shows little, and RPBE has no dispersion, so it binds large fragments too weakly. A star marks what is adsorbed. Each fragment is alone in its cell on a clean face, where a film that grows is crowded and rough. Energies are electronic, with no zero-point energy unless they say so. The slab is Mo64, with its lowest 32 atoms held, in a cell of 1.12 nm² by 22.5 Å, with a dipole correction. Its k-mesh is 2×2 shifted for structures and 3×3 for energies, which are extrapolated from a Gaussian smearing of 0.2 eV. Each energy had a search for lower electronic states. rev-vdW-DF2's also tested for a magnet, and the other methods have spin only where it found one. Wavenumbers are with the slab held still, so by the reduced mass the stretch of a bond to one of its atoms is too low, by up to about half where that atom is much the lighter. Reactants and products are each at their lowest found, and apart, from runs that aren't among those timed here. Atoms count as bonded within 1.22 times the sum of their covalent radii plus 0.1 Å, and hollows of different stacking aren't told apart.", "search": "The learned potential PET-MAD began 18 scans and 40 guesses with the bonds half made, and refined the lowest, which it also tried at 24 other places. Another learned potential climbed from 32 copies of the lowest tops. DFT tried 1 of the lowest paths, and a lower one may exist. Moves between sites and conformers are taken to be faster than the step. One calculator jumped between all these structures, which is the likely cause of any warning on its trajectory's energy.", "known_errors": ["Against 15 barriers of small molecules on Ru, Rh, Ir and NiAl, derived from measurements (three are those of functionals that match molecular beams, one of them RPBE), the mean absolute error was 0.41 eV (46% of the mean size) in rev-vdW-DF2, 0.50 (55%) in r²SCAN+rVV10, 0.35 (39%) in optB88-vdW and 0.16 (18%) in RPBE. On average rev-vdW-DF2 put the 7 from the gas 0.56 eV (77%) too low, the 5 splittings on the surface 0.29 eV (31%) too low and the 3 recombinations 0.28 eV (22%) too high. In rev-vdW-DF2, 29 differences between them of over 0.2 eV (0.87 on average) were 58% off, and 86% had the right sign. So rev-vdW-DF2 missed our pass mark (0.2 eV and 25%, with differences under 50% off and 85% right in sign). RPBE met it. Trends between faces are barely tested. No measured case had a halogen, a precursor or a large ligand, or was on Mo or a silicide.", "No measured case had B, Si, P, a bare cluster or a C–C scission, and the error in an energy of formation grows with each atom.", "A random 162 steps were searched again on PET-MAD alone, about three times as hard and from another seed. In rev-vdW-DF2 its top was over 0.1 eV lower (about 14% of a typical barrier) in 24, and that much higher in 11. Only 10 of the lower ones were converged saddles that lead to the products, and those were at most 0.5 eV lower.", "As a test of the program alone, VASP made r²SCAN+rVV10 single points on the same structures for 1099 steps of smaller fragments without spin. Its barriers differed from our DFT code's by a mean 0.004 eV (0.6% of their mean size), and by at most 0.03."], "outcome": "The top is a saddle that was converged on DFT's forces, with a negative curvature along its mode. DFT relaxations from its two sides gave the structures before and after it. Those could stop at 0.05 eV/Å, so either may be a shelf and no true minimum.", "top_above_the_reactants_eV": {"rev-vdW-DF2": 0.75, "r²SCAN+rVV10": 0.79, "optB88-vdW": 0.7, "RPBE": 0.75, "range": "0.09 eV, 12% of their mean size (0.09 eV without RPBE)"}, "reaction_energy_eV": {"rev-vdW-DF2": -1.12, "r²SCAN+rVV10": -1.27, "optB88-vdW": -1.2, "RPBE": -1.17, "range": "0.15 eV, 13% of their mean size (0.15 eV without RPBE)", "signs": "agree"}, "rates": {"about": "By transition-state theory, at kT/h over the highest in free energy of the top and the two sides, with no tunnelling, diffusion or count of equivalent paths. Where two fragments meet, a constant is per site, and is to be multiplied by both coverages. The adsorbate's atoms vibrate harmonically on a rigid slab, with imaginary modes and those under 50 cm⁻¹ raised to that, which understates the entropy of what is loosely bound.", "°C": [200, 300, 400], "forward": {"rev-vdW-DF2_zero_point_change_to_the_top_eV": -0.06, "rev-vdW-DF2_prefactor_over_the_top_at_300_°C_per_s": "1.3e+13", "log10_rate_constant_per_s": {"rev-vdW-DF2": [5.8, 7.1, 8.1], "r²SCAN+rVV10": [5.3, 6.7, 7.7], "optB88-vdW": [6.2, 7.5, 8.4], "RPBE": [5.7, 7.1, 8.0], "range": [0.9, 0.8, 0.7], "range_without_RPBE": [0.9, 0.8, 0.7]}}, "backward": {"rev-vdW-DF2_zero_point_change_to_the_top_eV": -0.04, "rev-vdW-DF2_prefactor_over_the_top_at_300_°C_per_s": "7.4e+12", "log10_rate_constant_per_s": {"rev-vdW-DF2": [-6.6, -3.2, -0.8], "r²SCAN+rVV10": [-8.7, -4.9, -2.3], "optB88-vdW": [-7.0, -3.5, -1.1], "RPBE": [-7.2, -3.7, -1.2], "range": [2.1, 1.7, 1.5], "range_without_RPBE": [2.1, 1.7, 1.5]}}}, "in_rev-vdW-DF2": {"apart": {"ring-C6*": "C to 3 Mo (×6)", "chain-C6*": "C to 3 Mo (×6)"}, "along_the_path": {"before": {"eV_against_the_top_on_the_structures_mesh": -0.74, "parting_C1–C6_Å": 1.46, "bonded": "C to 3 Mo (×6)"}, "top": {"eV_against_the_top_on_the_structures_mesh": 0.0, "parting_C1–C6_Å": 2.15, "bonded": "C to 3 Mo (×6)"}, "after": {"eV_against_the_top_on_the_structures_mesh": -0.01, "parting_C1–C6_Å": 2.35, "bonded": "C to 3 Mo (×6)"}}, "at_the_top": {"bonds_to_the_slab_Å": {"C1–Mo(s)": [2.15, 2.16, 2.27], "C2–Mo(s)": [2.2, 2.24, 2.41], "C3–Mo(s)": [2.19, 2.22, 2.32], "C4–Mo(s)": [2.19, 2.3, 2.3], "C5–Mo(s)": [2.21, 2.22, 2.45], "C6–Mo(s)": [2.11, 2.12, 2.28]}, "own_bonds_Å": {"C1–C2": 1.39, "C2–C3": 1.46, "C3–C4": 1.47, "C4–C5": 1.46, "C5–C6": 1.39}, "bader_charge_e": -2.96, "bader_charges_e": {"C1": -0.57, "C2": -0.44, "C3": -0.47, "C4": -0.46, "C5": -0.43, "C6": -0.59}, "work_function_eV": {"clean": 4.84, "with_it": 4.92}, "d_band_centre_of_the_bonded_atoms_when_clean_eV": -0.21, "largest_move_of_a_slab_atom_Å": 0.32, "wavenumbers_cm-1": "14 236 302 349 375 421 451 468 488 510 532 576 714 845 914 1005 1244 1260", "structure_Å": "C1 0.00 0.00 1.43; C2 -0.16 1.38 1.55; C3 -1.34 2.24 1.54; C4 -2.68 1.64 1.53; C5 -2.86 0.19 1.55; C6 -1.97 -0.86 1.42; Mo(s) 1.37 0.84 0.01; Mo(s) -1.50 0.78 -0.09; Mo(s) -0.45 -1.76 0.27; Mo(s) 0.17 3.28 0.11; Mo(s) -2.56 3.47 0.15; Mo(s) -4.35 0.98 0.09; Mo(s) -3.34 -1.66 0.02"}}, "doubts": ["Some of these results are doubtful; see the notes after them."], "notes_on_the_results": {"doubts": ["On a rigid slab the saddle has no imaginary mode, so its lowest one is left out of the rates."]}, "run_times": ["a search for a fragment's poses with the learned potential PET-MAD (70 atoms): 250 s on 16 vCPUs (Intel Xeon).", "a search for a step's saddles with the learned potential PET-MAD (70 atoms): 543 s on 16 vCPUs (AMD EPYC).", "rev-vdW-DF2 search for a saddle and its ends in our DFT code, with the learned potential PET-MAD choosing the steps, 2 runs (70 atoms): 271 to 962 s each on 16 vCPUs (AMD EPYC, Intel Xeon).", "rev-vdW-DF2 relaxation of a slab in our DFT code (64 atoms): 29 s on 16 vCPUs (AMD EPYC).", "rev-vdW-DF2 single point on a slab in our DFT code, with a search for lower electronic states, 3 runs (64 to 70 atoms): 19 to 311 s each on 16 vCPUs (AMD EPYC).", "r²SCAN+rVV10 single point on a slab in our DFT code, with a search for lower electronic states, 2 runs (64 to 70 atoms): 123 to 142 s each on 16 vCPUs (AMD EPYC).", "optB88-vdW single point on a slab in our DFT code, with a search for lower electronic states, 2 runs (64 to 70 atoms): 37 to 50 s each on 16 vCPUs (AMD EPYC).", "RPBE single point on a slab in our DFT code, with a search for lower electronic states, 2 runs (64 to 70 atoms): 32 to 49 s each on 16 vCPUs (AMD EPYC).", "searches for saddles and their ends with a learned potential, and not DFT (70 atoms): 18 s on one shared H100.", "rev-vdW-DF2 force constants of an adsorbate by finite differences in our DFT code (70 atoms): 487 s on 16 vCPUs (AMD EPYC)."]}